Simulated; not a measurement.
{"formula": "Ba2BiInSe5", "space_group": "Cmc2_1", "property": "relaxed structure and ground state", "method": {"name": "rev-vdW-DF2", "program": "VASP 6.6.1", "in_general": "The crystal is relaxed with density functional theory in VASP, a plane-wave PAW code, using rev-vdW-DF2, a nonlocal van der Waals functional, with spin. DFT starts from a learned potential's guess (PET-MAD or PET-OMat) where that lies near the starting structure, and from the starting structure too where the guess goes far. A few collinear magnetic orders are tried wherever a moment survives, and the relaxation keeps the starting symmetry unless such an order lowers it. All this is at 0 K, for perfectly ordered crystals, without zero-point energy, spin–orbit coupling or a Hubbard U. VASP gives the energies, forces and stresses, and our own optimiser moves the atoms and the cell, with the stress corrected for the finite cutoff.", "caveats": ["Spin–orbit coupling, which is left out, may narrow or close this gap. In our tests on 266 insulators with bismuth, pooled over methods from PBE and r²SCAN to hybrids and G₀W₀, it took 0.45 eV off the gap in the median, and up to 1.7."]}, "structure": {"cell": {"a": 4.341, "b": 19.143, "c": 13.185}, "sites": [["Ba", "4a", 0, 0.1134, 0], ["Ba", "4a", 0, 0.1285, 0.3733], ["Bi", "4a", 0, 0.217, 0.6635], ["In", "4a", 0, 0.442, 0.2433], ["Se", "4a", 0, 0.0453, 0.6289], ["Se", "4a", 0, 0.284, 0.0157], ["Se", "4a", 0, 0.3118, 0.3219], ["Se", "4a", 0, 0.3602, 0.6845], ["Se", "4a", 0, 0.4957, 0.9162]], "relaxed_in": "rev-vdW-DF2", "starting_structure": "a measured one from the Crystallography Open Database", "before_relaxation": {"space_group": "Cmc2_1", "cell": {"a": 4.328, "b": 19.117, "c": 13.181}, "sites": [["Ba", "4a", 0, 0.1128, 0], ["Ba", "4a", 0, 0.1284, 0.3758], ["Bi", "4a", 0, 0.218, 0.6638], ["In", "4a", 0, 0.4408, 0.2426], ["Se", "4a", 0, 0.0444, 0.6325], ["Se", "4a", 0, 0.2837, 0.0185], ["Se", "4a", 0, 0.3123, 0.321], ["Se", "4a", 0, 0.3587, 0.6855], ["Se", "4a", 0, 0.4965, 0.9127]]}}, "values": {"volume_Å3_per_atom": 30.43, "density_g_per_cm3": 6.02, "formation_energy_eV_per_atom": -1.263, "band_gap_eV": 0.96, "least_direct_gap_eV": 1.1, "magnetic_order": "none"}, "measured": ["Measured at an unlisted temperature: a = 4.328 Å, b = 19.117 Å and c = 13.181 Å (Lin et al., Journal of Materials Chemistry, 2012; COD 7215114). The relaxed volume is 0.5% larger. In the measured cell, the relaxed fractional coordinates put every atom within 0.06 Å of its measured place."], "notes_on_the_results": {"notes": ["Relaxed Ba₂BiInSe₅: space group Cmc2_1, 18 atoms in the primitive cell, 30.43 Å³ per atom, 6.02 g/cm³", "Neighbours: Ba1 and Ba2 have 8 Se at 3.27 to 3.73 Å. Bi has 6 Se at 2.76 to 3.32 Å [BiSe₆ octahedron, uneven bonds, angles 84 to 96°]. In has 4 Se (1 at 2.57, 2 at 2.65 and 1 at 2.70 Å) [InSe₄ tetrahedron, angles 95 to 117°]. Se1 has 2 In at 2.65 Å (110° apart), 1 Bi at 3.32 Å and 2 Ba at 3.48 and 3.73 Å. Se2 has 2 Bi at 2.92 Å (96° apart) and 3 Ba (1 at 3.27 and 2 at 3.32 Å). Se3 has 1 In at 2.70 Å, 2 Bi at 3.06 Å and 3 Ba (2 at 3.50 and 1 at 3.57 Å). Se4 has 1 Bi at 2.76 Å and 4 Ba (2 at 3.30 and 2 at 3.31 Å). Se5 has 1 In at 2.57 Å and 4 Ba (2 at 3.27 and 2 at 3.32 Å). The shortest Bi–In distance is 3.88 Å.", "Formation energy: −1.263 eV per atom, from bcc Ba (space group Im-3m), rhombohedral Bi (space group R-3m), tetragonal In (space group I4/mmm) and trigonal Se (space group P3_121).", "Magnetism: no moments survive from a start with parallel spins.", "Band gap (rev-vdW-DF2): 0.96 eV, indirect, from a point near k = (0.26, 1, 0) to Γ. The least direct gap is 1.10 eV, at Γ. Spin–orbit coupling, which is left out, may narrow or close this gap. In our tests on 266 insulators with bismuth, pooled over methods from PBE and r²SCAN to hybrids and G₀W₀, it took 0.45 eV off the gap in the median, and up to 1.7. Here k is in the reciprocal axes of the conventional cell."]}, "run_times": {"this_calculation": ["VASP, rev-vdW-DF2 single point, 2 runs (18 atoms): 93 s (10 k-points, spin-polarised, light settings) and 2.8 min (40 k-points) on 32 vCPUs.", "The learned potential PET-OMat, finite-difference Hessian to precondition DFT's relaxation (18 atoms): 9 s on 4 vCPUs (AMD EPYC).", "VASP, rev-vdW-DF2 relaxation (18 atoms, 10 k-points, 4 steps): 4.3 min on 32 vCPUs (Intel Xeon).", "VASP, rev-vdW-DF2 single point with band energies (18 atoms, 20 k-points, bands at 68 k-points): 6.2 min on 32 vCPUs (Intel Xeon).", "Together these used 7.9 vCPU-hours."]}}